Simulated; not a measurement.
{"formula": "ZrTeS", "space_group": "P6_3mc", "property": "orbital make-up of the electronic states", "method": {"name": "r²SCAN+rVV10, with Löwdin's projections of the states", "program": "our DFT code", "known_error": "In our tests on 61 crystals, our DFT code and VASP agreed within 0.05 eV on a centre and 1 point on a share nine times in ten, but another choice of orbitals often changes a share by 10 to 60% of itself, and typically moves a centre by 0.1 eV, or by 0.3 for an early metal's d and 0.7 for a metal's p."}, "notes": ["Our DFT code projects the states on free atoms' orbitals, made orthogonal by Löwdin's method, and our own script averages over energy, so counts and shares are approximate.", "A shell's centre is the mean energy of the middle 80% of its filled states, over all its element's atoms, and its marks are the means around their 10% and 90% points. Its count includes its share of the bonds, so a formally empty shell has one too.", "Energies are from the Fermi level, and states are counted down to −17 eV. A shell may have gaps between its marks, so its centre is a mean and needn't be a level. Weight in a distant band can pull a mark far out, and the centre too.", "Densities of states are of both spins, and are converged to about 5%, except beside narrow peaks and in dips. Those at the Fermi level are averaged over about 0.1 eV, so beside a steep edge they take in its tail.", "The rest of the states lies in shells that aren't named, such as most elements' outer s, or in no orbital, as between the atoms. Most metals' empty p shells aren't projected on, so their neighbours' counts and shares take in part of that weight.", "These states are calculated without spin–orbit coupling, which would split Te 5p."], "caution": "The crystal's structure or ground state is in some doubt; see the notes after the results.", "values": {"filled_shells": {"Zr 4d": {"electrons_per_atom": 2.7, "centre_eV": null, "lower_mark_eV": null, "upper_mark_eV": -1.5}, "Te 5s": {"electrons_per_atom": 1.8, "centre_eV": -11.19, "lower_mark_eV": -11.7, "upper_mark_eV": -8.3}, "Te 5p": {"electrons_per_atom": 4.3, "centre_eV": -2.66, "lower_mark_eV": -4.7, "upper_mark_eV": -1.3}, "S 3p": {"electrons_per_atom": 4.6, "centre_eV": -4.08, "lower_mark_eV": -5.2, "upper_mark_eV": -2.3}}, "states_at_the_fermi_level_per_eV_per_atom": 0.042, "mean_states_per_eV_per_atom_in_ranges_from_the_fermi_level": {"−1.5 to 0 eV": 0.24, "−0.3 to 0 eV": 0.034, "0 to 0.3 eV": 0.34, "0 to 1.5 eV": 0.57}, "shares_at_the_fermi_level_percent": {"Zr 4d": 69, "S 3p": 16, "Te 5p": 8, "Te 5s": 1, "the rest": 6}, "states_at_the_fermi_level_per_eV_per_atom_of_its_element": {"Zr 4d": 0.088, "Te 5s": 0.001, "Te 5p": 0.01, "S 3p": 0.021}}, "structure": {"cell": {"a": 3.833, "c": 12.849}, "sites": [["Zr", "2b", "1/3", "2/3", 0], ["Te", "2a", 0, 0, 0.1478], ["S", "2b", "1/3", "2/3", 0.4]], "relaxed_in": "r²SCAN+rVV10", "starting_structure": "a calculated one from the Open Quantum Materials Database"}, "ground_state": {"method": "r²SCAN+rVV10", "program": "our DFT code", "energy_above_hull_meV_per_atom": 10, "magnetic_order": "none"}, "notes_on_the_results": {"notes": ["Part of Zr 4d lies far down, among the s bands, which pull its lower mark down to −9.3 eV, and can pull its centre too, which comes out at −3.81 eV, so neither is given as a value.", "Within 1.5 eV of the Fermi level the density of states, per eV and atom and averaged over about 0.1 eV, is highest (1.23) at +0.65 eV. It stays above half of that from +0.38 to +0.83 eV. Within 1.5 eV of the Fermi level it is lowest (0.024) at −0.10 eV.", "The remaining notes are on the crystal's structure and ground state.", "The crystal's relaxation began in space group Cmc2_1 with 6 atoms in the primitive cell, and ended within 0.03 Å of the higher symmetry of space group P6_3mc.", "The ground state's bands, in r²SCAN+rVV10, touch or overlap only slightly, and that functional can close a real gap.", "Spin–orbit coupling takes the ground state's density of states at the Fermi level from 0.04 to 0.14 per eV per atom."]}, "run_times": {"this_property": ["Our DFT code, r²SCAN+rVV10 single point with density of states (6 atoms, 363 k-points, 2,000-point k-mesh for the density of states): 24 s on 16 vCPUs (AMD EPYC)."]}}